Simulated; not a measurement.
{"formula": "Sc12MgCo5", "space_group": "Immm", "property": "Bader charges", "method": {"name": "r²SCAN, with Bader's analysis of the density", "program": "our DFT code", "known_error": "In our tests on over 100 crystals, our DFT code's and VASP's mean charges of an element differed by 0.01 e in the median, and by about 0.3 e at most, in perchlorates, where our DFT code's match a calculation with all the electrons."}, "notes": ["Sites are numbered by element in the order of the structure's list, and are given only where an element's atoms differ by 0.05 e or more.", "A Bader charge is not an oxidation state: in a salt it's usually smaller, and in an alloy it also counts how the atoms share the space.", "Our own script averages the atoms' charges, and gives any maximum of the density on a bond between two like atoms of a non-metal or metalloid to those atoms.", "Electrons between the atoms, as in an electride, count as an atom's unless the density has a maximum there.", "The remaining notes are on the crystal's structure and ground state.", "r²SCAN puts the magnetic metals Cr, Fe and Co too low in energy beside many of their compounds, so one that has been made can seem unstable, most of all where that element is among its competing phases.", "r²SCAN can give a metal moments that are too large, or that the real one lacks, and can choose the wrong order."], "caution": "The crystal's structure or ground state is in some doubt; see the notes after the results.", "values": {"mean_charges_e": {"Sc": 1.13, "Mg": -1.44, "Co": -2.2}, "charges_of_unlike_sites_e": {"Sc1": 1.1, "Sc2": 1.05, "Sc3": 1.24, "Co1": -2.6, "Co2": -2.06, "Co3": -2.14}, "mean_basin_volumes_Å3": {"Sc": 15.0, "Mg": 32.9, "Co": 26.5}, "electrons_outside_the_atoms_per_formula_unit": 1.17}, "structure": {"cell": {"a": 8.739, "b": 8.708, "c": 9.345}, "sites": [["Sc", "8l", 0, 0.3035, 0.188], ["Sc", "8m", 0.1973, 0, 0.2822], ["Sc", "8n", 0.3168, 0.2198, 0], ["Mg", "2a", 0, 0, 0], ["Co", "2c", 0.5, 0.5, 0], ["Co", "4f", 0.1299, 0.5, 0], ["Co", "4j", 0.5, 0, 0.1162]], "relaxed_in": "r²SCAN", "starting_structure": "a calculated one from the Alexandria database"}, "ground_state": {"method": "r²SCAN", "program": "our DFT code", "energy_above_hull_meV_per_atom": 48, "magnetic_order": "antiferromagnetic", "kind_of_order_is_decided_in_this_method": false}, "notes_on_the_results": {"notes": ["The density has maxima away from the nuclei, whose 1.17 electrons per formula unit belong to no atom.", "The basins leave out 3% of the cell, where the density is under 0.001 electrons per bohr³ or belongs to no atom.", "The remaining notes are on the crystal's structure and ground state.", "The magnetic order is undecided, since the lowest states are too close to rank with confidence."]}, "run_times": {"this_property": ["Our DFT code, r²SCAN single point with Bader charges (36 atoms, 128 k-points, spin-polarised): 8.6 min on 16 vCPUs (AMD EPYC)."]}}